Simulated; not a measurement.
{"formula": "YGaO3", "space_group": "Pnma", "property": "point defect", "of": {"defect": "Cl on O's site", "site": ["O", "8d", 0.197, 0.5543, 0.6952]}, "method": {"name": "r²SCAN supercell at one k-point, searched from several starting structures in PBEsol, relaxed in VASP, given its energies by single points in our DFT code, corrected for its size, and set against HSE06's band edges", "program": "VASP 6.6.1 for the supercells' structures, with our DFT code for their energies, our DFT code for the band edges and the permittivity, and pydefect 0.10.1 for the correction", "known_error": "Twenty donors' levels were 0.15 eV from measured ones on average, but the seven deeper than 0.1 eV were 0.4 off and the worst 1.4; formation energies were 0.5 eV off for Schottky and Frenkel pairs, nearly all in halides, and a like calculation of neutral oxygen vacancies was 0.8 eV off. All those tests but the oxygen vacancies' had VASP's energies for the supercells, and not our DFT code's. The cells weren't relaxed again in our DFT code, which would usually change the energies only slightly."}, "notes": ["The remaining notes are on the crystal's structure and ground state.", "The gap in r²SCAN is typically 20 to 30% too narrow, by our tests."], "caution": "Some of these results are doubtful; see the notes after them.", "values": {"host_band_gap_eV": 5.82, "stable_charges": [1, 0], "further_charges_may_be_stable": true, "transition_levels": [{"charges": "+1/0", "above_valence_band_eV": null, "below_conduction_band_eV": null}], "formation_energy_with_fermi_level_at_valence_band_top_eV": {"+1": -0.61, "0": null, "-1": 11.13}, "formation_energy_with_fermi_level_in_mid_gap_eV": 2.3, "growth_for_these_energies": {"favours_the_defect": "most", "chemical_potentials_from_elements_at_0_K_eV": {"Cl": -2.47, "O": -3.65}, "in_equilibrium_with": ["the phases into which the crystal would decompose, in its place", "elemental Ga", "solid Y₃Ga₅O₁₂ from the Materials Project", "solid YOCl from the Materials Project"]}, "unpaired_electrons": {"+1": 0, "0": 1}}, "structure": {"cell": {"a": 5.536, "b": 7.545, "c": 5.256}, "sites": [["Y", "4c", 0.0671, 0.25, 0.4821], ["Ga", "4a", 0, 0, 0], ["O", "4c", 0.4651, 0.25, 0.6057], ["O", "8d", 0.197, 0.5543, 0.6952]], "relaxed_in": "r²SCAN", "starting_structure": "a calculated one from the Materials Cloud three-dimensional crystals database, as copied in the data set Massive Atomic Diversity"}, "ground_state": {"method": "r²SCAN", "program": "our DFT code", "energy_above_hull_meV_per_atom": 31, "magnetic_order": "none"}, "notes_on_the_results": {"notes": ["Charges from +1 to −1 were calculated, in a supercell of 80 atoms whose images lie 10.5 Å apart. There, at one mean-value k-point, away from Γ, VASP relaxed ten defect structures with PBEsol, and then, with r²SCAN, the best at each charge that the defect held. A relaxation stops, often at its first step in the second functional, once it is predicted to gain under 4 meV more in the first or 8 meV in the second, and that gain is counted. One that runs out of steps may have up to 50 meV left. The size correction (after Kumagai and Oba) uses a static permittivity of 17.5 to 19.9 by axis. Of two sites it is on the one that is lowest at a charge of +1, by 0.12 eV in PBEsol. Its other charges were started only there, and on another site its levels may differ.", "Aligned by the mean electrostatic potential, HSE06's valence-band top lies 0.78 eV below r²SCAN's, and its conduction-band bottom 0.24 eV above r²SCAN's, whose gap is 4.80 eV with the supercell's settings. Unless it is said below, a deep level stays put while those edges move, so its depth changes by that edge's shift.", "The formation energies and levels are from single points in our DFT code with r²SCAN, at the same k-point, on the structures that VASP relaxed: the perfect cell's and the defect's at charges of +1 and −1, and also as the trapped electron distorts it. The elements' energies are our DFT code's too, as the chemical potentials are. The structures, the spins and the orbitals that decide which states count are VASP's. So are r²SCAN's own gap and band edges above.", "It isn't known whether the defect can turn negative.", "At a charge of +1, it has 2 Ga at 2.28 Å and 3 Y at 2.52 to 2.75 Å, where O had 2 Ga at 1.98 to 2.01 Å and 3 Y at 2.28 to 2.65 Å. At a charge of 0 the defect has the localised electron. 32% of its orbital is on one Ga. The Ga's 5 bonds to O, of 1.86 to 2.02 Å, lengthen by between 0.03 and 0.20 Å, and its bond to Cl, of 2.29 Å, lengthens by 0.03 Å.", "At a charge of −1 it or the atoms near it can rearrange, but the best such structure that was found misses being stable by 0.13 eV where it comes nearest: it has 2 Ga at 2.29 to 2.47 Å and 3 Y at 2.56 to 2.73 Å, where O had 2 Ga at 1.98 to 2.01 Å and 3 Y at 2.28 to 2.65 Å, and one O atom has moved 0.8 Å away from the defect's site.", "These energies put the crystal 31 meV per atom above its competing phases of other formulas, so it is taken as level with them, which narrows the chemical potentials' range or fixes them.", "At a charge of −1 the extra electrons spread widely from each of the search's usual starting structures that settled in PBEsol, whose conduction band lies too low. So four distorted starting structures were relaxed again at a k-point where that band lies 0.47 eV higher. The lowest structure that kept those electrons localised was relaxed in r²SCAN at the usual k-point, and kept them there too.", "These further numbers aren't settled. The distortion that traps the electron costs 0.92 eV, so that its light would peak at 4.86 eV.", "At a charge of 0 the electron is loosely trapped. In our tests such ones came out up to 1.1 eV deeper than in HSE06, so that charge's energy and levels aren't settled.", "These numbers aren't settled, and are only for information. With the Fermi level at the valence-band top, the formation energy came out at 5.18 eV at a charge of 0. A localised carrier's energy is from an orbital of the distorted cell without it, and moves with its band edge from r²SCAN to HSE06. Counted from the valence-band top, the runs put the level (+1/0) at 5.79 eV.", "Cl₂ and O₂ are taken as no richer than at 1000 K and 1 bar, and all else is at 0 K. With the Fermi level less than 0.61 eV above the valence-band top its energy is below zero, so it would form until it had pushed the Fermi level back.", "Only the nearest neighbours are listed, so longer bonds may be left out. HSE06 often makes so wide a gap too narrow, by a few tenths of an eV or, in the widest, by over 2 eV, so levels may lie further from one edge or both than is given, and one just inside the true gap may be missed. The edges' error also passes into the formation energies of charged states, and of those with a shallow or localised carrier."]}, "run_times": {"this_property": ["Our DFT code, r²SCAN single point, 5 runs: from 10 s (20 atoms, 54 k-points) to 28 s (80 atoms, 1 k-point, charged cell) on 4 vCPUs, summing to 1.8 min.", "Our DFT code, HSE06 single point with band energies (20 atoms, 24 k-points, bands at 2 k-points): 43 s on 16 vCPUs (AMD EPYC).", "Our DFT code, r²SCAN single point with band energies, 2 runs (20 atoms, 96 k-points): 16 s (bands at 4 k-points) and 23 s (bands at 14 k-points) on 4 vCPUs.", "Our DFT code, r²SCAN DFPT Γ-point phonons, permittivity and Born charges with their ground state (20 atoms, 54 k-points, further k-points of its own for the field's response): 30 s on 16 vCPUs (AMD EPYC).", "pydefect, finite-size charge corrections, 17 runs: 2 to 3 s each on 4 vCPUs (AMD EPYC), summing to 42 s.", "Its runs, timed or not, include those on the perfect crystal, and any on an element, but not those behind its hull of competing phases."]}}